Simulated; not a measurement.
{"formula": "Ca2Rh2Tl3", "space_group": "C2/m", "property": "optical response and colour of a metal", "method": {"name": "r²SCAN", "program": "dft", "known_error": "In our tests on 21 metals, its reflectance near 633 nm missed the measured one by 4 percentage points in the median, but by 19 to 28 in copper, TiN and AuAl₂, and in an earlier test by 38 in VN."}, "notes": ["The spectrum is that of independent particles, without local fields or spin–orbit coupling. The free electrons' damping isn't calculated, but taken as 0.1 eV. The transitions between bands are smeared by 0.1 eV, and their lifetimes, which would smooth peaks and dips, are left out.", "A reflectance is a flat surface's at normal incidence, and the colour is that of its mirror reflection in daylight. They and ε are means over polarisations. The film is free-standing and has that mean ε, and the sunlight is AM1.5G. The sphere is far smaller than the wavelength, and a value for a range is a mean over photon energy.", "The lowest plasmon is taken as the first energy at which ε₁ rises through zero with an ε₂ under 2, or under 5 if that zero is sharp. The strongest peak of energy loss can lie far higher. Over 8 eV ε₁ often grazes zero, so the plasmon can be many eV wide, and another zero could have counted. Its energy hasn't been tested against measurement."], "structure": {"cell": {"a": 10.398, "b": 4.273, "c": 7.775, "beta": 111.14}, "sites": [["Ca", "4i", 0.35, 0, 0.2123], ["Rh", "4i", 0.3676, 0, 0.8001], ["Tl", "2a", 0, 0, 0], ["Tl", "4i", 0.1338, 0, 0.4512]], "relaxed_in": "r²SCAN", "starting_structure": "a calculated one from the Open Quantum Materials Database"}, "values": {"unscreened_plasma_energy_of_free_electrons_eV": 3.47, "least_unscreened_plasma_energy_over_polarisations_eV": 2.67, "polarisation_of_plasmon_and_onset": "in the direction in which the crystal conducts best", "lowest_plasmon_eV": 10.71, "interband_onset_eV": null, "reflectance_percent": {"450 nm": 51, "550 nm": 51, "633 nm": 54, "650 nm": 54}, "permittivity_at_633_nm": {"ε1": -2.2, "ε2": 19}, "interband_ε2": {"0.5 eV": 61, "0.75 eV": 40, "1 eV": 39, "1.25 eV": 29, "1.5 eV": 20, "2 eV": 18, "3 eV": 12, "5 eV": 5.8}, "plasmonic_quality_−ε1/ε2_at_633_nm": 0.12, "colour_CIELAB": {"L*": 77, "a*": 2, "b*": 1, "C*": 2}, "sunlight_absorbed_by_an_opaque_piece_percent": 42, "daylight_through_a_10_nm_film_percent": 28, "width_of_hyperbolic_range_eV": 0.0, "absorption_of_a_small_sphere_in_water_um2_per_um3": {"400 to 700 nm": 18, "700 to 1350 nm": 5.9}, "mean_interband_ε2_from_800_to_2500_nm": 36}, "ground_state": {"method": "r²SCAN", "program": "dft", "energy_above_hull_meV_per_atom": 4, "magnetic_order": "none"}, "notes_on_the_results": {"notes": ["The free electrons' plasma energy is 3.47 eV (4.2 along b, 3.3 along c and 2.7 perpendicular to the bc plane). The plasmon is given for light polarised in the direction in which the crystal conducts best. With the transitions between bands, the lowest plasmon lies at 10.71 eV, where that polarisation's ε₁ rises through zero and ε₂, with the free electrons' part, is 1.1.", "For light polarised in the direction in which the crystal conducts best, the ε₂ of the transitions between bands is already over 1 at 0.3 eV, the lowest energy that is looked at, so no onset is given. A clear window, in which it stays under 1 just above the plasmon, is looked for only where the plasmon lies under 5 eV.", "At 633 nm, by axis, ε is −6.2 + 18i along b, −0.76 + 25i at 54° from a and 0.37 + 13i at 33° from c. Depending on the polarisation, the reflectance runs from 43 to 60%, a contrast of 16 points by the unrounded values.", "The absorption of a small sphere of it in water has no strong, clear peak between 0.5 and 5 eV, but rises to 88 μm² per μm³ by 5 eV. The sphere's plasmon needs ε₁ near −3.5 and a small ε₂.", "From 0.3 eV, the lowest energy that is looked at, to 3.11 eV, ε₁ is negative for one polarisation and positive for another, and that is the widest of several such stretches. But to count as hyperbolic it has to be larger in size than ε₂ in both, and no such range is 0.05 eV wide. Within that stretch it comes nearest at 1.04 eV, where ε is −17 + 47i along b and 13 + 37i at 51° from c."]}, "run_times": {"this_property": ["r²SCAN single point with independent-particle optics (7 atoms, 400 k-points, 200-point k-mesh for the optics, 114 bands, k·p interpolation between the k-points): 1.9 min on 4 vCPUs (Intel Xeon)."]}}